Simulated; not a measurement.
{"formula": "K2ThF6", "space_group": "P-62m", "property": "phonon spectrum", "method": {"name": "harmonic phonons by finite displacements in r²SCAN", "program": "The DFT code for the forces and phonopy 4.13 for the interpolation, with our own scripts for the force constants and sums", "known_error": "In our tests of r²SCAN on insulators without moments, the highest optical frequency at Γ, without any longitudinal shift, was typically 1.3% from the measured one (91 crystals) and the entropy at 298 K 1.2% (62), with nine in ten within about 6 and 4%, but one soft polar mode was 30% too low."}, "notes": ["The force constants are from frozen waves at 6 distinct wavevectors, on a superlattice that is at least 13 Å across.", "The LO–TO splitting is from Born charges and ε∞ found by perturbation theory with r²SCAN.", "The sums over the modes are given whether or not the crystal survives to each temperature, and leave out anharmonicity and thermal expansion.", "An instability between the calculated wavevectors could be missed, as could a weak one to a uniform strain.", "The Debye temperature is that of a Debye spectrum with the same mean frequency, and can lie far from the usual one, which rests on the sound waves.", "The dispersion's lines are in the reciprocal axes of the conventional cell, and run from Γ up to the wave that doubles the primitive cell. A point with * is interpolated, which is least sure for the lowest branches, and can make a real mode imaginary. At ζ = 0 the longitudinal modes have their shift for that direction.", "The vibrations are calculated without spin–orbit coupling, which can shift them with such heavy atoms.", "The remaining notes are on the crystal's structure and ground state.", "The gap of a halide in r²SCAN is typically 25 to 35% too narrow, by our tests."], "caution": "The crystal's structure or ground state is in some doubt; see the notes after the results.", "values": {"has_imaginary_modes": false, "highest_frequency_cm-1": 458, "optical_frequencies_at_gamma_cm-1": [68, 82, 131, 146, 146, 161, 161, 163, 183, 183, 184, 184, 264, 274, 274, 276, 276, 280, 319, 319, 335, 335, 342, 446], "frequencies_at_zone_boundary_cm-1": {"M": [39, 45, 67, 71, 72, 87, 130, 153, 165, 165, 169, 172, 178, 181, 209, 255, 276, 277, 277, 278, 281, 311, 332, 347, 368, 420, 453], "L": [70, 85, 112, 114, 117, 126, 129, 130, 133, 143, 153, 168, 175, 178, 238, 248, 260, 270, 277, 282, 301, 331, 332, 338, 345, 368, 455], "A": [84, 84, 110, 113, 113, 117, 117, 127, 153, 153, 166, 167, 181, 181, 228, 261, 268, 268, 276, 276, 307, 328, 328, 333, 333, 380, 449]}, "dispersion_cm-1": {"(ζ, 0, 0)": {"ζ = 0": [0, 0, 0, 68, 82, 131, 146, 149, 161, 163, 175, 183, 183, 184, 186, 264, 274, 274, 276, 280, 304, 319, 319, 335, 342, 440, 446], "ζ = 1/4*": [26, 29, 50, 69, 78, 106, 139, 155, 158, 164, 168, 181, 181, 182, 199, 260, 275, 275, 275, 279, 292, 312, 329, 339, 359, 428, 452], "ζ = 1/2": [39, 45, 67, 71, 72, 87, 130, 153, 165, 165, 169, 172, 178, 181, 209, 255, 276, 277, 277, 278, 281, 311, 332, 347, 368, 420, 453]}, "(ζ, ζ, 0)": {"ζ = 0": [0, 0, 0, 68, 82, 131, 146, 149, 161, 163, 175, 183, 183, 184, 186, 264, 274, 274, 276, 280, 304, 319, 319, 335, 342, 440, 446], "ζ = 1/3*": [43, 59, 59, 68, 71, 71, 145, 150, 150, 165, 179, 179, 185, 188, 188, 254, 276, 277, 277, 277, 277, 316, 316, 360, 397, 397, 451], "ζ = 1/2": [39, 45, 67, 71, 72, 87, 130, 153, 165, 165, 169, 172, 178, 181, 209, 255, 276, 277, 277, 278, 281, 311, 332, 347, 368, 420, 453]}, "(0, 0, ζ)": {"ζ = 0": [0, 0, 0, 68, 85, 131, 146, 146, 161, 161, 183, 183, 184, 184, 248, 264, 274, 274, 276, 276, 319, 319, 335, 335, 342, 408, 446], "ζ = 1/4": [43, 43, 92, 95, 129, 131, 131, 146, 147, 147, 168, 168, 187, 187, 249, 250, 264, 264, 277, 277, 327, 328, 328, 332, 332, 392, 450], "ζ = 1/2": [84, 84, 110, 113, 113, 117, 117, 127, 153, 153, 166, 167, 181, 181, 228, 261, 268, 268, 276, 276, 307, 328, 328, 333, 333, 380, 449]}}, "density_of_states": {"bin_width_cm-1": 25, "percent_of_modes": [0, 2, 6, 5, 8, 11, 11, 8, 1, 4, 9, 10, 4, 9, 4, 2, 1, 0, 4]}, "mean_frequency_cm-1": 217, "mean_frequency_by_element_cm-1": {"K": 136, "Th": 131, "F": 258}, "debye_temperature_of_the_mean_frequency_K": 416, "widest_gap_cm-1": 0, "zero_point_energy_meV_per_atom": 40.3, "vibrational_free_energy_meV_per_atom": {"50 K": 40, "100 K": 37, "200 K": 22, "298 K": -4, "600 K": -122, "1000 K": -338}, "vibrational_entropy_J_per_K_mol_atoms": {"50 K": 2.7, "100 K": 8.8, "200 K": 20.3, "298 K": 28.8, "600 K": 45.3, "1000 K": 57.8}, "isochoric_heat_capacity_J_per_K_mol_atoms": {"50 K": 5.3, "100 K": 12.7, "200 K": 20.0, "298 K": 22.4, "600 K": 24.3, "1000 K": 24.7}, "isochoric_specific_heat_at_298_K_J_per_g_K": 0.476, "mean_on_site_force_constant_N_per_m": {"K": 49, "Th": 367, "F": 85}, "rms_displacement_along_one_axis_at_298_K_Å": {"K": 0.128, "Th": 0.084, "F": 0.119}, "rms_displacement_along_one_axis_at_0_K_Å": {"K": 0.06, "Th": 0.03, "F": 0.066}, "rms_displacement_by_axis_at_298_K_Å": {"K": {"c": 0.154, "perpendicular to c": 0.113}, "Th": {"c": 0.07, "perpendicular to c": 0.09}, "F": {"c": 0.115, "perpendicular to c": 0.121}}}, "structure": {"cell": {"a": 6.56, "c": 3.819}, "sites": [["K", "2c", "1/3", "2/3", 0], ["Th", "1b", 0, 0, 0.5], ["F", "3f", 0.2298, 0, 0], ["F", "3g", 0.6506, 0, 0.5]], "relaxed_in": "r²SCAN", "starting_structure": "a calculated one from the Materials Project"}, "ground_state": {"method": "r²SCAN", "program": "dft", "energy_above_hull_meV_per_atom": 0, "magnetic_order": "none"}, "notes_on_the_results": {"notes": ["The optical frequencies at Γ are without the shift of the longitudinal modes, which takes none above the highest.", "The zone's boundary is listed only where a wave doubles the cell. The softest mode there has 69% of its kinetic energy on Th and 25% on F, and moves the atoms mostly along c. Th moves furthest.", "The spectrum has no gap wider than 6 cm⁻¹.", "The remaining notes are on the crystal's structure and ground state.", "Learned potentials relaxed some other structures of this formula and put them higher, and DFT didn't calculate them, so one may still be lower."]}, "run_times": {"this_property": ["r²SCAN single point, 29 runs: from 10 s (9 atoms, 96 k-points) to 26 s (18 atoms, 48 k-points) on 4 vCPUs (AMD EPYC), summing to 9.7 min.", "r²SCAN single point, 11 runs (36 atoms, 24 k-points): 14 to 20 s each on 16 vCPUs (AMD EPYC), summing to 3.2 min.", "r²SCAN DFPT permittivity and Born charges with their ground state (9 atoms, 96 k-points, further k-points of its own for the field's response): 14 s on 4 vCPUs (AMD EPYC).", "phonopy, phonon spectrum and thermal properties from given force constants (9 atoms): 3 s on 4 vCPUs (AMD EPYC).", "phonopy, phonon density of states from given force constants (9 atoms): 2 s on 4 vCPUs (AMD EPYC).", "phonopy, phonon dispersion from given force constants (9 atoms): 2 s on 4 vCPUs (AMD EPYC).", "Together these used 91 vCPU-minutes."]}}